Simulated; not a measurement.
{"material": "amorphous Y₆₅Zr₁₉Hf₁₀Ta₆ oxide", "family": "amorphous high-κ oxides", "design": {"base": "Y", "second": "Hf", "second_percent": 10, "third": "Zr", "third_percent": 19, "fourth": "Ta", "fourth_percent": 6, "nitrogen": 0}, "nominal_atomic_percent": {"Hf": 3.7, "O": 63.03, "Ta": 2.22, "Y": 24.03, "Zr": 7.02}, "method": "One cell of this glass, which learned potentials quenched from the melt and DFT then relaxed. One cell's values scatter about the glass's. Springs kept the hot anions from pairing. So fast a quench leaves more disorder than a real glass has, and the composition may really crystallise or unmix. VASP then calculated the cells in r²SCAN+rVV10 at one k-point, without spin. A cell counts as relaxed if no force is over 0.15 eV/Å. A learned potential proposes how the ions follow a strain or a field, and directions in which it slides are pinned. That can leave one cell's modulus a fifth too high. The moduli are Voigt's averages, an upper bound. Neighbours are counted within 1.32 times the cation's usual distance to its three nearest anions, and their means are over the cations. The mean bond length averages each kind of bond's median. The formation energy is from the elements' crystals and molecules, whose runs had their own cutoff and k-meshes, with no correction. The electrons' responses are plain r²SCAN's. The spectrum is of independent electrons on a finer mesh, with the empty bands raised by HSE06's shift. Tauc's line is fitted where α is 30,000 to 200,000 per cm, and no gap is given where it ends well below the cells' lowest transitions. The index is at 633 nm, from ε∞ in a finite field, with that spectrum's dispersion.", "check_against_measurements": {"summary": "Against measurements on dense films and bulk glasses of oxides and oxynitrides, this method's mean error, and its root-mean-square error in a change, were: density 1% low and 5% (45 cases); Young's modulus 18% low and 21% (29 cases); index 1% high and 3% (34 cases); dielectric constant κ 3% low and 37% (76 cases); Tauc gap 13% low and 23% (31 cases, and 1 with no value). Over amorphous materials of all sorts, they were 1% high and 2% for 50 bond lengths, and 1% high and 13% for 53 coordination numbers. No formation energy or thermal conductivity was compared.", "properties": {"density": {"bar": "met", "least_change_taken_as_resolved": "12%"}, "Young's modulus": {"bar": "missed, with an error in a change of 21% (23% among films), against a bar of 11% and 64% for predicting no change", "least_change_taken_as_resolved": "26%"}, "refractive index": {"bar": "missed, with an error in a change of 4.1% among films, against a bar of 3.5% and 19% for predicting no change", "least_change_taken_as_resolved": "7%"}, "dielectric constant κ": {"bar": "missed, with an error in a change of 37% (45% among films), against a bar of 15% and 90% for predicting no change", "least_change_taken_as_resolved": "57%"}, "Tauc gap": {"bar": "missed, with an error in a change of 23%, against a bar of 9% and 39% for predicting no change", "least_change_taken_as_resolved": "26%"}, "mean bond length": {"bar": "missed, with an error in a change of 2.7% among films, against a bar of 2% and 22% for predicting no change", "least_change_taken_as_resolved": "4%"}, "mean coordination number": {"bar": "missed, with an error in a change of 13% (15% among films), against a bar of 10% and 69% for predicting no change", "least_change_taken_as_resolved": "17%"}}}, "atoms_in_the_cell": {"Hf": 4, "O": 63, "Ta": 2, "Y": 24, "Zr": 7}, "density_g_per_cm3": 6.02, "youngs_modulus_gpa": 106.561, "mean_coordination": 6.216, "mean_bond_length_angstrom": 2.232, "formation_energy_ev_per_atom": -3.771, "static_dielectric_constant": 23.038, "refractive_index": 2.061, "tauc_gap_ev": 5.033, "bulk_modulus_gpa": 116.81, "shear_modulus_gpa": 39.527, "electronic_dielectric_constant": 4.117, "hse06_gap_between_levels_at_gamma_ev": 4.699, "failures": [], "structure_from_the_learned_potential": {"cubic_cell_side_angstrom": 11.018, "positions_angstrom": {"Hf": [[0.76, 5.959, 9.619], [6.098, 1.5, 1.926], [5.722, 1.803, 8.38], [8.047, 4.579, 3.314]], "O": [[4.002, 10.1, 5.053], [1.74, 2.738, 0.572], [2.514, 5.062, 9.444], [5.75, 4.68, 10.899], [2.072, 2.311, 8.518], [8.809, 3.502, 4.919], [7.911, 5.717, 1.557], [0.1, 5.446, 0.392], [9.676, 8.757, 2.872], [3.553, 9.698, 9.744], [9.598, 2.502, 0.133], [7.069, 0.446, 0.446], [2.886, 5.214, 1.322], [5.097, 7.04, 9.581], [8.39, 0.385, 2.791], [3.832, 6.844, 3.429], [10.33, 8.577, 5.793], [4.573, 2.783, 1.772], [6.421, 10.882, 8.763], [9.877, 1.6, 8.182], [1.667, 5.906, 5.873], [1.836, 4.253, 3.532], [3.916, 8.666, 7.323], [4.677, 5.764, 6.856], [7.141, 8.682, 10.588], [6.156, 4.774, 3.977], [1.846, 7.114, 8.046], [0.447, 0.148, 2.601], [9.376, 9.829, 8.762], [3.761, 0.482, 7.248], [7.871, 6.018, 9.857], [6.864, 8.562, 2.483], [10.519, 7.389, 8.561], [4.392, 1.295, 10.09], [9.7, 8.131, 0.029], [5.991, 1.051, 3.815], [4.447, 8.074, 1.002], [10.773, 4.392, 8.82], [7.615, 2.962, 2.046], [1.814, 8.421, 5.644], [2.525, 9.304, 2.478], [1.757, 7.668, 10.699], [1.377, 10.139, 8.026], [6.255, 1.572, 6.483], [1.396, 0.298, 10.598], [3.777, 3.454, 5.372], [10.13, 4.878, 2.731], [4.591, 3.471, 8.487], [7.968, 10.286, 5.869], [4.717, 10.91, 1.69], [5.916, 8.111, 5.129], [7.26, 2.634, 9.3], [10.971, 2.606, 2.854], [2.68, 1.411, 3.689], [7.303, 7.776, 7.538], [1.285, 10.923, 5.489], [0.656, 3.157, 5.935], [10.203, 5.821, 6.448], [10.042, 0.948, 5.12], [7.516, 4.695, 7.254], [8.392, 6.38, 4.33], [0.895, 7.122, 2.775], [9.844, 10.9, 0.259]], "Ta": [[2.682, 10.004, 6.45], [0.366, 7.231, 6.734]], "Y": [[5.967, 5.221, 8.674], [8.442, 0.683, 9.663], [3.608, 7.107, 5.619], [9.93, 6.815, 1.778], [4.378, 1.427, 5.171], [10.236, 10.678, 6.83], [0.297, 2.492, 9.747], [4.03, 4.397, 3.324], [4.842, 9.064, 3.12], [0.17, 9.468, 10.105], [9.399, 3.7, 7.152], [2.518, 0.534, 1.717], [6.153, 9.54, 6.906], [8.184, 8.537, 4.436], [6.708, 6.009, 5.768], [3.775, 3.647, 10.762], [5.417, 10.126, 10.731], [0.085, 4.852, 4.67], [6.23, 6.844, 0.565], [7.946, 4.042, 0.032], [2.773, 4.091, 7.182], [7.91, 1.298, 4.875], [0.657, 9.232, 3.703], [8.336, 9.599, 1.271]], "Zr": [[9.867, 1.253, 1.813], [2.633, 7.277, 1.715], [0.823, 1.732, 4.485], [3.366, 7.795, 9.246], [8.455, 7.823, 9.186], [0.967, 4.164, 1.763], [2.748, 0.54, 9.146]]}}, "structure_relaxed_by_dft": {"cubic_cell_side_angstrom": 11.023, "positions_angstrom": {"Hf": [[0.758, 5.977, 9.618], [6.102, 1.494, 1.918], [5.714, 1.791, 8.392], [8.048, 4.58, 3.305]], "O": [[4.013, 10.111, 5.06], [1.732, 2.751, 0.573], [2.563, 5.155, 9.432], [5.747, 4.681, 10.909], [2.104, 2.346, 8.583], [8.811, 3.52, 4.924], [7.918, 5.723, 1.553], [0.099, 5.459, 0.387], [9.683, 8.768, 2.874], [3.546, 9.688, 9.746], [9.6, 2.514, 0.134], [7.067, 0.435, 0.44], [2.89, 5.22, 1.317], [5.122, 7.064, 9.578], [8.382, 0.392, 2.79], [3.83, 6.851, 3.423], [10.339, 8.588, 5.788], [4.581, 2.781, 1.753], [6.414, 10.873, 8.764], [9.879, 1.593, 8.188], [1.657, 5.896, 5.903], [1.836, 4.279, 3.537], [3.918, 8.66, 7.325], [4.686, 5.768, 6.865], [7.155, 8.683, 10.597], [6.155, 4.78, 3.969], [1.816, 7.157, 8.051], [0.446, 0.167, 2.614], [9.386, 9.823, 8.762], [3.752, 0.486, 7.26], [7.877, 6.015, 9.859], [6.872, 8.577, 2.492], [10.51, 7.369, 8.565], [4.401, 1.281, 10.098], [9.712, 8.138, 0.028], [5.991, 1.104, 3.821], [4.457, 8.085, 1.005], [10.819, 4.382, 8.82], [7.636, 2.957, 2.04], [1.817, 8.414, 5.647], [2.522, 9.315, 2.466], [1.754, 7.677, 10.707], [1.377, 10.165, 8.023], [6.262, 1.569, 6.497], [1.398, 0.3, 10.604], [3.774, 3.465, 5.374], [10.128, 4.881, 2.737], [4.593, 3.465, 8.493], [7.966, 10.289, 5.872], [4.729, 10.908, 1.703], [5.911, 8.098, 5.133], [7.256, 2.62, 9.316], [10.977, 2.622, 2.862], [2.698, 1.42, 3.681], [7.32, 7.77, 7.528], [1.29, 10.917, 5.473], [0.679, 3.132, 5.946], [10.186, 5.813, 6.445], [10.042, 0.957, 5.123], [7.516, 4.681, 7.27], [8.392, 6.386, 4.319], [0.897, 7.139, 2.767], [9.857, 10.915, 0.258]], "Ta": [[2.681, 9.997, 6.454], [0.353, 7.226, 6.726]], "Y": [[5.96, 5.223, 8.677], [8.434, 0.67, 9.667], [3.612, 7.091, 5.615], [9.931, 6.82, 1.782], [4.381, 1.434, 5.183], [10.236, 10.685, 6.83], [0.293, 2.465, 9.761], [4.031, 4.393, 3.306], [4.844, 9.059, 3.132], [0.177, 9.474, 10.104], [9.405, 3.697, 7.174], [2.526, 0.526, 1.72], [6.148, 9.53, 6.915], [8.184, 8.549, 4.437], [6.729, 5.998, 5.771], [3.759, 3.652, 10.752], [5.411, 10.106, 10.746], [0.074, 4.824, 4.685], [6.231, 6.832, 0.566], [7.95, 4.046, 0.017], [2.761, 4.084, 7.186], [7.907, 1.304, 4.89], [0.66, 9.24, 3.706], [8.351, 9.606, 1.277]], "Zr": [[9.859, 1.276, 1.818], [2.634, 7.291, 1.705], [0.831, 1.715, 4.474], [3.364, 7.77, 9.24], [8.458, 7.827, 9.194], [0.967, 4.183, 1.766], [2.757, 0.533, 9.155]]}}, "run_times": ["melt and quench on the learned potential PET-MAD-S 1.6 (with VASP's single points, to correct its pressure), 6 runs (100 to 103 atoms): 7,815 to 13,052 s each on 4 vCPUs (AMD EPYC).", "r²SCAN+rVV10 relaxation in VASP, 6 runs (100 to 103 atoms): 311 to 625 s each on 16 vCPUs (AMD EPYC, Intel Xeon).", "r²SCAN response to a field in VASP, 4 runs (100 to 103 atoms): 1,234 to 2,660 s each on 16 vCPUs (AMD EPYC, Intel Xeon).", "r²SCAN+rVV10 force constants in VASP, 4 runs (100 to 103 atoms): 588 to 962 s each on 16 vCPUs (AMD EPYC).", "r²SCAN+rVV10 elastic constants in VASP, 6 runs (100 to 103 atoms): 792 to 2,028 s each on 16 vCPUs (AMD EPYC, Intel Xeon).", "HSE06 levels in VASP, 4 runs (100 to 103 atoms): 292 to 420 s each on 16 vCPUs (AMD EPYC).", "r²SCAN optical spectrum in VASP, 4 runs (100 to 103 atoms): 579 to 1,170 s each on 16 vCPUs (AMD EPYC, Intel Xeon)."]}